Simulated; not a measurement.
{"formula": "La3AgAl3Sn2", "space_group": "P-62m", "property": "Mössbauer parameters", "of": {"nucleus": "119Sn"}, "method": {"name": "r²SCAN", "program": "dft", "known_error": "In our tests its isomer shifts missed 27 measured ones by 0.12 mm/s on average, and its splittings were typically a quarter off, and too large for tin(II)."}, "notes": ["The parameters are for atoms at rest. Velocities are for the γ ray of 23.87 keV. The splitting has the sign of eQVzz, for the excited level's tabulated quadrupole moment Q of −132 mb (Stone, IAEA, INDC(NDS)-0833, 2021).", "The isomer shift is against CaSnO₃ or SnO₂, from the density at the nucleus by a straight line that is fitted to the measured shifts of 27 sites. How well it ranks similar crystals hasn't been tested.", "Spin–orbit coupling is left out, which can move the gradients at and beside Sn. In our tests it moved some heavy elements' by next to nothing, and Bi's in Bi₂Se₃ by over half."], "structure": {"cell": {"a": 7.614, "c": 4.597}, "sites": [["La", "3f", 0.4011, 0, 0], ["Ag", "1a", 0, 0, 0], ["Al", "3g", 0.7802, 0, 0.5], ["Sn", "2d", "1/3", "2/3", 0.5]], "relaxed_in": "r²SCAN", "starting_structure": "a guess, made by putting other elements into a known structure and scaling its cell"}, "values": {"sites": {"Sn": {"isomer_shift_mm_per_s": 1.97, "quadrupole_splitting_mm_per_s": 1.69, "Vzz_1e21_V_per_m2": -20.4, "asymmetry": 0, "Vzz_axis": "along c"}}}, "ground_state": {"method": "r²SCAN", "program": "dft", "energy_above_hull_meV_per_atom": 75, "magnetic_order": "none"}, "notes_on_the_results": {"notes": ["By Löwdin's projections, Sn's valence shell holds 1.31 s and 2.90 p electrons, of which the p orbital along the axis of Vzz holds 1.10 electrons, and the two across it 0.90 each on average. These counts move charge from anions to cations, so they compare only between sites with like neighbours, and to about 0.03 electron. In our tests such counts followed large changes of a gradient, but not always those of about 10%. In a few test crystals an s electron was worth about +3.6 mm/s of shift, and a p electron −0.4."]}, "run_times": {"this_property": ["r²SCAN single point with electric field gradients (9 atoms, 2,178 k-points): 21 s on 16 vCPUs (AMD EPYC).", "r²SCAN single point with electric field gradients (9 atoms, 1,134 k-points): 42 s on 4 vCPUs (AMD EPYC).", "r²SCAN single point (9 atoms, 539 k-points): 29 s on 4 vCPUs (AMD EPYC).", "Together these used 10 vCPU-minutes."]}}